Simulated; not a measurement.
{"formula": "Th2OsAg", "space_group": "P2_1/m", "property": "electric field gradients and quadrupole couplings", "method": {"name": "r²SCAN", "program": "dft", "known_error": "These runs use's own PAW data, which differ from the ground state's."}, "notes": ["The gradients are for atoms at rest. Vzz is the tensor's principal value of largest size. A coupling is the size of eQVzz/h, for the isotope's tabulated quadrupole moment Q (Stone, IAEA, INDC(NDS)-0833, 2021). A site's number counts its element's sites in the structure's order.", "Spin–orbit coupling is left out, which can move the gradients at and beside Th and Os. In our tests it moved some heavy elements' by next to nothing, and Bi's in Bi₂Se₃ by over half."], "caution": "Some of these results are doubtful; see the notes after them.", "values": {"sites": {"Th1": {"Vzz_1e21_V_per_m2": -6.95, "asymmetry": 0.81, "isotope": "229Th", "quadrupole_coupling_size_MHz": 522, "highest_NQR_line_MHz": 143}, "Th2": {"Vzz_1e21_V_per_m2": -16.3, "asymmetry": 0.25, "isotope": "229Th", "quadrupole_coupling_size_MHz": 1225, "highest_NQR_line_MHz": 363}, "Os": {"Vzz_1e21_V_per_m2": -25.1, "asymmetry": 0.28, "Vzz_axis": "towards a neighbouring Th", "isotope": "189Os", "quadrupole_coupling_size_MHz": 522, "highest_NQR_line_MHz": 264}, "Ag": {"Vzz_1e21_V_per_m2": 10.8, "asymmetry": 0.92}}}, "structure": {"cell": {"a": 6.319, "b": 4.272, "c": 8.147, "beta": 112.48}, "sites": [["Th", "2e", 0.217, 0.25, 0.4541], ["Th", "2e", 0.2324, 0.25, 0.917], ["Os", "2e", 0.7054, 0.25, 0.2877], ["Ag", "2e", 0.6721, 0.25, 0.7888]], "relaxed_in": "r²SCAN", "starting_structure": "a guess, made by putting other elements into another crystal's structure, and relaxing or resizing it with learned potentials"}, "ground_state": {"method": "r²SCAN", "program": "dft", "energy_above_hull_meV_per_atom": 4, "magnetic_order": "none"}, "notes_on_the_results": {"notes": ["By Löwdin's projections in the DFT code, Os's d orbitals hold 7.13 electrons, and dxy + dx²−y² − (dxz + dyz)/2 − dz² is +0.01, with z along the axis of Vzz. These counts move charge from anions to cations, so they compare only between sites with like neighbours, and to about 0.03 electron. A positive imbalance makes Vzz more positive, but uneven p orbitals, which aren't counted, often outweigh it.", "At Th1, Th2 and Ag, a coarser mesh of k-points may change the gradient by up to a quarter, or by 0.04 × 10²¹ V/m² where it is small.", "We haven't compared a gradient at Th1, Th2 and Os with measurement, so the known error doesn't cover it.", "Where the asymmetry is near 1, Vzz's sign and axis say little."]}, "run_times": {"this_property": ["r²SCAN single point with electric field gradients (8 atoms, 1,960 k-points): 56 s on 16 vCPUs (Intel Xeon).", "r²SCAN single point with electric field gradients on a coarser k-mesh as a check (8 atoms, 960 k-points): 3.1 min on 4 vCPUs (Intel Xeon).", "r²SCAN single point (8 atoms, 420 k-points): 15 s on 16 vCPUs (Intel Xeon).", "Together these used 31 vCPU-minutes."]}}